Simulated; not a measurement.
{"formula": "MoCrNi2", "space_group": "I4/mmm", "property": "relaxed structure and formation energy", "method": {"name": "r²SCAN", "program": "dft", "known_error": "On magnetic metals in our tests, it missed measured formation enthalpies by 0.08 eV per atom and volumes by 2% on average. Its competing phases and elements may have used any of our builds. Put on one zero, their energies agreed within 0.13 meV per atom in nine of ten, but about one magnetic run in fifty ended in another state."}, "notes": ["A learned potential took the relaxation's first steps, and DFT finished it. No distortion of lower symmetry was looked for, except any that an order of spins or orbitals brings, so the crystal may be unstable against one.", "The hull is built from a list of measured and predicted phases of these elements, in the same method. Most of those were relaxed by a learned potential and then loosely by DFT, which in a few left the potential's cell as it was.", "In our tests the cohesive energies of 22 transition metals missed by 0.4 eV per atom on average, and a compound carries its elements' errors in proportion.", "The states at the Fermi level are averaged over about 0.1 eV.", "The formation energy is relative to bcc Mo, antiferromagnetic bcc Cr and ferromagnetic fcc Ni.", "Our list of phases has no other structure of this formula, so none was compared.", "r²SCAN puts the magnetic metals Cr, Fe and Co too low in energy beside many of their compounds, so one that has been made can seem unstable, most of all where that element is among its competing phases. In our tests, the formation energies of CoSb, Co₂P, Zr₂Co, HfCo₂, FeGe, FeSi and Cr₃Si lay about 0.1 to 0.2 eV per atom above measured ones, but those of Pt's alloys with Cr or Fe (CrPt₃, FePt, FePt₃ and Fe₃Pt) lay about as far below.", "r²SCAN can give a metal moments that are too large, or that the real one lacks, and can choose the wrong order."], "values": {"formation_energy_eV_per_atom": 0.078, "energy_above_hull_meV_per_atom": 114, "cohesive_energy_eV_per_atom": 4.53, "band_gap_eV": 0.0, "states_at_fermi_level_per_eV_per_atom": 0.89, "unenhanced_sommerfeld_coefficient_mJ_per_K2_per_mol_of_atoms": 2.11, "density_g_per_cm3": 9.02, "volume_Å3_per_atom": 12.21, "magnetic_order": "antiferromagnetic", "kind_of_order_is_decided_in_this_method": true, "net_moment_μB_per_formula_unit": 0.0, "dimensions_of_bonding": 3, "is_polar": false, "nearest_neighbours_Å": {"Mo–Cr": 2.55, "Ni–Ni": 2.55}, "neighbours": {"Mo": "4 Cr at 2.55 Å and 8 Ni at 2.60 Å [cuboctahedron]", "Cr": "4 Mo at 2.55 Å and 8 Ni at 2.60 Å [cuboctahedron]", "Ni": "4 Ni at 2.55 Å, 4 Mo at 2.60 Å and 4 Cr at 2.60 Å [cuboctahedron]"}, "shortest_distances_of_other_pairs_Å": {"Mo–Mo": 3.61, "Cr–Cr": 3.61}, "lowest_mixture_of_other_formulas": [{"formula": "MoNi3", "space_group": "Pmmn", "share_of_atoms": 0.667, "formation_energy_eV_per_atom": -0.054, "structure_is_from": "the Materials Project"}, {"formula": "Cr", "share_of_atoms": 0.25}, {"formula": "Mo", "share_of_atoms": 0.083}], "energy_above_that_mixture_meV_per_atom": 114}, "structure": {"cell": {"a": 3.612, "c": 7.484}, "sites": [["Mo", "2a", 0, 0, 0], ["Cr", "2b", 0, 0, 0.5], ["Ni", "4d", 0, 0.5, 0.25]], "relaxed_in": "r²SCAN", "before_relaxation": {"source": "a calculated one from the Alexandria database", "space_group": "I4/mmm", "cell": {"a": 3.594, "c": 7.604}, "sites": [["Mo", "2a", 0, 0, 0], ["Cr", "2b", 0, 0, 0.5], ["Ni", "4d", 0, 0.5, 0.25]]}}, "run_times": {"relaxation_and_ground_state": ["The learned potential PET-OMat, first guess at the structure, which DFT may not use (4 atoms): 9 s on 4 vCPUs (Intel Xeon).", "r²SCAN single point, 4 runs (4 atoms, spin-polarised): from 12 s (200 k-points) to 28 s (600 k-points, light settings) on 4 vCPUs (Intel Xeon), summing to 76 s.", "r²SCAN relaxation, 2 runs (4 atoms, spin-polarised, 5 steps): 20 s (864 k-points) and 29 s (800 k-points) on 4 vCPUs (Intel Xeon).", "r²SCAN relaxation, 3 runs (spin-polarised): from 8 s (8 atoms, 384 k-points, 7 steps) to 34 s (4 atoms, 4,500 k-points, 4 steps) on 16 vCPUs, summing to 73 s.", "r²SCAN single point, 11 runs: from 12 s (4 atoms, 800 k-points, light settings) to 64 s (8 atoms, 300 k-points, spin-polarised, light settings) on 4 vCPUs (Intel Xeon), summing to 4.2 min.", "r²SCAN single point, 3 runs (spin-polarised, light settings): from 9 s (16 atoms, 256 k-points) to 24 s (8 atoms, 500 k-points) on 16 vCPUs, summing to 55 s.", "r²SCAN single point with band energies (8 atoms, 968 k-points, bands at 205 k-points, spin-polarised): 38 s on 16 vCPUs (Intel Xeon).", "Together these used 70 vCPU-minutes."]}}